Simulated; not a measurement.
{"formula": "CdSe", "space_group": "P6_3mc", "property": "a dopant's or impurity's charge states, levels and formation energy", "of": {"defect": "interstitial As"}, "series": ["Guests between the atoms in CdSe (P6_3mc)", "As between the atoms in different crystals"], "results": {"r²SCAN+rVV10": {"method": {"name": "r²SCAN+rVV10 supercell at one k-point, searched from several starting structures in PBEsol, corrected for its size, and set against HSE06's band edges", "program": "VASP 6.6.1 for the supercells and the alignment of the band edges, and our DFT code for the host's permittivities, gap in HSE06 and competing phases, with our own scripts for the search, the relaxations and the size correction", "known_error": "As it's run here, against 10 measured levels of interstitials (all in Si or Ge), this method was 0.08 eV off on average, or 7% of the gap (18% at worst), where guessing mid-gap is 27% off. Any that it didn't find in the gap (2) count as at its edge. That passed our mark. The tests of the method as it's run here weren't blind: the calculation, and our rules for which values count, were refined after results on those cases had been seen, though nothing was fitted to them. Formation energies were checked only for 8 interstitial 3d metals in Si, and were 0.43 eV (16%) from measured ones on average, and mostly too low.", "formation_energies": "They are VASP's, and aren't shifted to our DFT code's, since no repeat in that code gave one. Only one of the host's elements is set by our DFT code's formation energy of the host. VASP's PAW files here are lighter, and on 247 binary compounds such files' formation energies differed from our DFT code's by 2% on average, but by up to 0.6 eV an ion in oxides."}, "values": {"stable_charges": null, "transition_levels": null, "formation_energy_with_fermi_level_at_valence_band_top_eV": null, "formation_energy_with_fermi_level_in_mid_gap_eV": null}}, "HSE06": {"method": {"name": "HSE06 supercell at one k-point, with the atoms relaxed from where r²SCAN+rVV10 left them after a search in PBEsol, and corrected for its size", "program": "Our DFT code, after the semilocal runs in VASP 6.6.1, with our own scripts for the search, the relaxations and the size correction", "known_error": "As it's run here, against 9 measured levels of interstitials (all in Si or Ge), this method was 0.13 eV off on average, or 12% of the gap (28% at worst), where guessing mid-gap is 26% off. Any that it didn't find in the gap (2) count as at its edge. That missed our pass mark, since it lacked over a fifth of the levels. It gave no value for 1 more. The tests of the method as it's run here weren't blind: the calculation, and our rules for which values count, were refined after results on those cases had been seen, though nothing was fitted to them."}, "values": {"stable_charges": null, "transition_levels": null}}, "DD-RSH-CAM": {"method": {"name": "DD-RSH-CAM supercell at one k-point, with the atoms relaxed from where r²SCAN+rVV10 left them after a search in PBEsol, and corrected for its size", "program": "Our DFT code, after the semilocal runs in VASP 6.6.1, with our own scripts for the search, the relaxations and the size correction", "known_error": "As it's run here, against 9 measured levels of interstitials (all in Si or Ge), this method was 0.23 eV off on average, or 20% of the gap (54% at worst), and mostly too high, where guessing mid-gap is 26% off. Any that it didn't find in the gap (2) count as at its edge. That missed our pass mark, since it lacked over a fifth of the levels. It gave no value for 1 more. The tests of the method as it's run here weren't blind: the calculation, and our rules for which values count, were refined after results on those cases had been seen, though nothing was fitted to them."}, "values": {"stable_charges": null, "transition_levels": null}}}, "agreement": "No functional gave this defect settled charges or levels, so there are none to compare.", "explaining_quantities": {"about": "These are for the first supercell, and the charges that came out stable, except those whose energy is only an estimate. Each functional relaxes from the last one's structure, and stops once it's predicted to gain under 8 meV more (16 in r²SCAN, after its first step), so distances may be a few hundredths of an Å off its own minimum, or still the last one's. One k-point can split bonds that should be equal, by as much as 6% for a soft centre in a narrow gap, and so a splitting of that size doesn't show a real distortion. A guest's move off its site may be false too. Orbitals are Kohn–Sham ones at the supercell's one k-point, which misses the band edges, and count from that functional's own valence-band top with no correction for the cell's charge, so they aren't transition levels. The nearest atoms needn't all be bonded.", "host_band_edges_on_r²SCAN+rVV10's_structure_with_the_mean_potentials_aligned": {"r²SCAN+rVV10": {"valence_band_top_eV": 0.0, "conduction_band_bottom_eV": 1.07}, "HSE06": {"valence_band_top_eV": -0.29, "conduction_band_bottom_eV": 1.3}}, "r²SCAN+rVV10": {"moments_and_shares": "within VASP's atomic spheres", "by_charge": {"+3": {"is_settled": false, "nearest_atoms_Å": {"Se": [2.5, 2.52, 2.52], "Cd": [3.18]}, "largest_move_of_a_host_atom_Å": 0.32, "the_cell's_moment_μB": 0, "highest_filled_orbital": {"eV": -0.24, "percent_on_the_guest": 0}, "lowest_empty_orbital": {"eV": 1.55, "percent_on_the_guest": 36}}, "+1": {"is_settled": false, "nearest_atoms_Å": {"Cd": [2.46], "Se": [2.63, 2.64, 2.65]}, "largest_move_of_a_host_atom_Å": 1.31, "the_cell's_moment_μB": 0, "highest_filled_orbital": {"eV": 0.02, "percent_on_the_guest": 10}, "lowest_empty_orbital": {"eV": 2.16, "percent_on_the_guest": 5}}, "0": {"is_settled": false, "nearest_atoms_Å": {"Se": [2.41], "Cd": [2.56, 2.81, 2.9]}, "largest_move_of_a_host_atom_Å": 1.3, "the_cell's_moment_μB": 1, "moment_on_the_guest_μB": 0.28, "highest_filled_orbital": {"eV": 0.61, "percent_on_the_guest": 35}, "lowest_empty_orbital": {"eV": 1.5, "percent_on_the_guest": 40}}, "-1": {"is_settled": false, "nearest_atoms_Å": {"Se": [2.39], "Cd": [2.56, 2.57, 2.69]}, "largest_move_of_a_host_atom_Å": 1.74, "the_cell's_moment_μB": 0, "highest_filled_orbital": {"eV": 0.73, "percent_on_the_guest": 24}, "lowest_empty_orbital": {"eV": 2.23, "percent_on_the_guest": 2}}}}, "HSE06": {"moments_and_shares": "Hirshfeld's and Voronoi's, in our DFT code", "by_charge": {"+3": {"is_settled": false, "nearest_atoms_Å": {"Se": [2.46, 2.48, 2.48], "Cd": [3.17]}, "largest_move_of_a_host_atom_Å": 0.32, "the_cell's_moment_μB": 0, "highest_filled_orbital": {"eV": -0.26, "percent_on_the_guest": 0}, "lowest_empty_orbital": {"eV": 2.19, "percent_on_the_guest": 27}}, "+1": {"is_settled": false, "nearest_atoms_Å": {"Cd": [2.46], "Se": [2.62, 2.63, 2.64]}, "largest_move_of_a_host_atom_Å": 1.31, "the_cell's_moment_μB": 0, "highest_filled_orbital": {"eV": 0.12, "percent_on_the_guest": 9}, "lowest_empty_orbital": {"eV": 2.69, "percent_on_the_guest": 4}}, "0": {"is_settled": false, "nearest_atoms_Å": {"Se": [2.39], "Cd": [2.57, 2.82, 2.92]}, "largest_move_of_a_host_atom_Å": 1.28, "the_cell's_moment_μB": 1, "moment_on_the_guest_μB": 0.49, "highest_filled_orbital": {"eV": 0.69, "percent_on_the_guest": 38}, "lowest_empty_orbital": {"eV": 2.1, "percent_on_the_guest": 42}}, "-1": {"is_settled": false, "nearest_atoms_Å": {"Se": [2.39], "Cd": [2.57, 2.57, 2.69]}, "largest_move_of_a_host_atom_Å": 1.77, "the_cell's_moment_μB": 0, "highest_filled_orbital": {"eV": 0.8, "percent_on_the_guest": 28}, "lowest_empty_orbital": {"eV": 2.75, "percent_on_the_guest": 2}}}}, "DD-RSH-CAM": {"moments_and_shares": "Hirshfeld's and Voronoi's, in our DFT code", "by_charge": {"+3": {"is_settled": false, "nearest_atoms_Å": {"Se": [2.45, 2.47, 2.47], "Cd": [3.17]}, "largest_move_of_a_host_atom_Å": 0.32, "the_cell's_moment_μB": 0, "highest_filled_orbital": {"eV": -0.27, "percent_on_the_guest": 0}, "lowest_empty_orbital": {"eV": 2.68, "percent_on_the_guest": 27}}, "+1": {"is_settled": false, "nearest_atoms_Å": {"Cd": [2.47], "Se": [2.61, 2.62, 2.63]}, "largest_move_of_a_host_atom_Å": 1.3, "the_cell's_moment_μB": 0, "highest_filled_orbital": {"eV": 0.23, "percent_on_the_guest": 10}, "lowest_empty_orbital": {"eV": 3.21, "percent_on_the_guest": 4}}, "0": {"is_settled": false, "nearest_atoms_Å": {"Se": [2.38], "Cd": [2.58, 2.83, 2.93]}, "largest_move_of_a_host_atom_Å": 1.28, "the_cell's_moment_μB": 1, "moment_on_the_guest_μB": 0.51, "highest_filled_orbital": {"eV": 0.73, "percent_on_the_guest": 39}, "lowest_empty_orbital": {"eV": 2.57, "percent_on_the_guest": 43}}, "-1": {"is_settled": false, "nearest_atoms_Å": {"Se": [2.38], "Cd": [2.57, 2.58, 2.7]}, "largest_move_of_a_host_atom_Å": 1.77, "the_cell's_moment_μB": 0, "highest_filled_orbital": {"eV": 0.9, "percent_on_the_guest": 29}, "lowest_empty_orbital": {"eV": 3.28, "percent_on_the_guest": 1}}}}}, "structure": {"host": {"relaxed_in": "r²SCAN+rVV10", "relaxed_by": "our DFT code", "cell": {"a": 4.316, "c": 7.043}, "sites": [["Cd", "2b", "1/3", "2/3", 0], ["Se", "2b", "1/3", "2/3", 0.3757]], "starting_structure": "a measured one from the Crystallography Open Database"}, "defect_in_r²SCAN+rVV10": {"supercell_vectors_Å": [[8.633, 0.0, -7.043], [-4.316, 7.476, -7.043], [4.316, 7.476, 7.043]], "the_16_nearest_atoms_from_the_guest_by_charge_Å": {"+3, not settled": [["Se", -1.93, -1.15, 1.09], ["Se", 0.01, 2.27, 1.08], ["Se", 1.98, -1.11, 1.09], ["Cd", 2.35, -1.34, -1.67], ["Cd", -0.05, 2.7, -1.69], ["Cd", -2.35, -1.43, -1.65], ["Se", -2.14, 1.16, -2.27], ["Se", 2.1, 1.23, -2.27], ["Se", 0.01, -2.48, -2.27], ["Cd", -2.34, 1.35, 2.18], ["Cd", 0.04, -2.72, 2.18], ["Cd", 2.38, 1.38, 2.17], ["Cd", -4.32, 2.4, -1.45], ["Cd", 4.27, 2.51, -1.44], ["Cd", 0.05, -4.99, -1.44], ["Se", -4.39, 2.54, 1.18]], "+1, not settled": [["Cd", 2.01, -1.08, -0.92], ["Se", 0.92, -0.53, 2.41], ["Se", 0.83, 2.16, -1.27], ["Se", -1.4, -1.85, -1.3], ["Cd", -3.56, -0.58, -0.46], ["Cd", -1.36, 3.35, -0.37], ["Cd", 0.93, 2.0, 3.19], ["Cd", -1.26, -1.81, 3.23], ["Se", -3.29, -0.52, 2.16], ["Se", -3.37, 1.92, -1.26], ["Se", -1.23, 3.19, 2.26], ["Cd", 3.1, 3.18, -0.35], ["Cd", 0.94, 1.94, -3.92], ["Cd", -1.23, -4.3, -0.3], ["Cd", -1.23, -1.83, -3.95], ["Cd", 3.14, -1.84, 3.1]], "0, not settled": [["Se", -1.16, 2.1, 0.12], ["Cd", 2.11, 0.11, 1.46], ["Cd", -0.24, 1.31, -2.48], ["Cd", -2.54, 0.04, 1.39], ["Se", 2.14, -2.49, 0.54], ["Se", -2.41, -2.49, 0.59], ["Se", 2.04, 0.1, -3.06], ["Cd", 1.98, -2.36, -2.08], ["Cd", -0.1, -3.56, 1.38], ["Cd", -2.29, -2.32, -2.04], ["Se", -2.46, 0.07, -3.13], ["Cd", -0.13, 4.08, 1.5], ["Se", 4.18, 1.39, 0.5], ["Se", 2.01, 0.11, 4.06], ["Se", -2.34, 0.11, 4.0], ["Se", -0.18, -3.59, -3.0]], "-1, not settled": [["Se", -1.13, -1.55, 1.43], ["Cd", -0.96, -0.42, -2.33], ["Cd", -0.79, 2.21, 1.03], ["Cd", 1.82, -1.59, 1.18], ["Se", 1.37, 3.58, 0.18], ["Se", 3.85, -0.2, 0.27], ["Cd", 3.18, -0.35, -2.27], ["Se", 1.19, -1.62, -3.41], ["Se", -0.88, 2.09, -3.32], ["Cd", -0.99, -0.57, 4.02], ["Cd", 3.45, 2.27, 1.11], ["Se", 1.47, -4.03, 0.14], ["Se", -0.92, 2.08, 3.67], ["Cd", -3.68, -1.89, 1.28], ["Cd", 1.26, 3.38, -2.46], ["Se", 1.53, -1.58, 3.82]]}}}, "notes": {"on all the methods": ["Charges from +3 to −3 were calculated, in a supercell of 48 atoms whose images lie 11.1 Å apart. There, at one mean-value k-point, away from Γ, VASP relaxed 37 defect structures with PBEsol, and then, with r²SCAN+rVV10, the best at each charge that the defect held. A relaxation stops, often at its first step in the second functional, once it is predicted to gain under 4 meV more in the first or 8 meV in the second (16 after its first step), and that gain is counted. One that runs out of steps may have up to 50 meV left. The size correction (after Kumagai and Oba) uses a static permittivity of 9.4 to 10.0 by axis.", "Only its likeliest places were calculated, so a lower one may have been missed.", "A guest that takes a host atom's site, and leaves that atom between the others, can count as this defect too, but the search often misses such forms. The values aren't compared with those of the two as separate defects, which may cost less.", "Only the nearest neighbours are listed, so longer bonds may be left out.", "Every value leaves out spin–orbit coupling, which in r²SCAN+rVV10 narrows the host's gap by 0.12 eV (11%).", "The host was relaxed with its symmetry kept. On a coarser k-mesh that both codes took, VASP's gap with the supercell's PAW files differs from our DFT code's in HSE06 by −0.005 eV (−0.3%), and in DD-RSH-CAM by +0.011 eV (+0.5%).", "DD-RSH-CAM's share of exact exchange comes from the electronic permittivity in r²SCAN, and wasn't made self-consistent. Fitted to the screening in the random-phase approximation on r²SCAN's bands, its inverse range is 1.19 Å⁻¹.", "The search can miss a lower structure. In the quickest 59 settled defects of a random sample, twelve further random starting structures at each charge that they held lowered the least energy at some Fermi level by over 0.1 eV in 8, in r²SCAN's first supercell, and by up to 1.3 eV (26% of that gap). This record's search had no such random structures.", "These energies are the first supercell's alone, at one k-point. ", "To scale any error here, 0.1 eV is 6.3% of this crystal's gap in HSE06. The tests and other runs of ours that the methods' notes cite mostly used earlier builds of the programs."], "on r²SCAN+rVV10": ["The band edges are HSE06's, by our DFT code, 1.6 eV apart, with the top placed by VASP. Aligned by the mean electrostatic potential, HSE06's valence-band top lies 0.29 eV below r²SCAN+rVV10's, and its conduction-band bottom 0.22 eV above r²SCAN+rVV10's, whose gap is 1.07 eV with the supercell's settings. Unless it is said below, a deep level stays put while those edges move, so its depth changes by that edge's shift.", "The defect's levels aren't settled, since at a charge of −3 a rearrangement reached the far half of the cell. Started from the same rearrangement, the perfect supercell gains nothing that matters in PBEsol, so the rearrangement is the defect's own, and reaches too far for this cell.", "The study goes on without counting those runs of the defect, so none of the numbers below is settled. That leaves no calculated state at a charge of −3, though one there may be stable. It may lie far lower, so any formation energy below may be far too high, and any charge beyond those that were calculated is a guess. As the Fermi level rises through the gap, the defect's charge goes from +3 to +1, then 0, then −1. (+3/+1) lies 0.61 eV above the valence-band top and 0.97 eV below the conduction-band bottom. It takes more than one electron at once, but there the charge +2 lies 0.04 eV higher, so near that a negative U isn't shown. (+1/0) lies 1.05 eV above the valence-band top and 0.54 eV below the conduction-band bottom. (0/−1) lies 1.41 eV above the valence-band top and 0.17 eV below the conduction-band bottom.", "At a charge of −1, it has 1 Se at 2.39 Å and 3 Cd at 2.56 to 2.69 Å, and one Se atom has moved 1.7 Å away from it. At a charge of 0, with one unpaired electron and 73% of the atoms' spin on one As and one Se, it has 1 Se at 2.41 Å and 3 Cd at 2.56 to 2.90 Å, and one Se atom has moved 1.3 Å away from it. At a charge of +1, it has 1 Cd at 2.46 Å and 3 Se at 2.64 Å, and one Cd atom has moved 1.3 Å away from it. At a charge of +3, it has 3 Se at 2.51 Å.", "Formation energy, not settled: 2.41 eV with the Fermi level in mid-gap (0.39 eV at the valence-band top and 2.49 eV at the conduction-band bottom), under the conditions of growth that favour the defect most, with a chemical potential, counted from the element at 0 K, of 0.00 eV for As, in equilibrium with elemental As.", "At a charge of +3 the defect can capture an electron from the conduction-band bottom, which frees 0.93 eV. Its luminescence isn't settled, since in one parabola the forces would account for under half of the relaxation within the cell (as where a bond forms or breaks, or more rarely where one k-point sets the two states' unlike orientations apart in energy). The atoms then move, by 20.2 amu^½ Å in mass-weighted distance. Any error in HSE06's gap passes into these energies. This capture is at the level (+3/+2), 0.65 eV above the valence-band top and 0.93 eV below the conduction-band bottom. That isn't among the levels above, since the state at a charge of +2 misses being stable by 0.04 eV where it comes nearest. In that state, with one unpaired electron and 51% of the atoms' spin on one As, it has 2 Se at 2.39 to 2.52 Å and 1 Cd at 2.81 Å, and one Cd atom has moved 1.4 Å away from it.", "At a charge of +3 and −3 at least one starting structure didn't settle, or moved atoms too far out for this cell, and is left out. The search stops at a charge of +3, though the defect may have more electrons to lose. So a level may be missing, and the formation energy too high where the Fermi level is low.", "These further numbers aren't settled. A state at a charge of −3 isn't counted, since a rearrangement reached the far half of the cell. If it is counted, then by r²SCAN+rVV10's own states, at +3, +2, +1, 0, −1 and −3, the uncounted state at a charge of −3 misses being stable by 2.37 eV.", "The chemical potentials rest on energies at 0 K in r²SCAN+rVV10, by our DFT code, of the elements, the host and any competing phases, each relaxed within its symmetry and searched for lower magnetic states in small cells. Those phases were picked from lists of known and predicted crystals by earlier calculations and learned potentials' estimates, so one may have been missed. Unmeasured cells that seem to be only the host with a little of the guest weren't counted."], "on HSE06": ["The defect's levels aren't settled, since at a charge of −3 a rearrangement reached the far half of the cell. Started from the same rearrangement, the perfect supercell gains nothing that matters in PBEsol, so the rearrangement is the defect's own, and reaches too far for this cell. The study goes on without counting those runs of the defect, so none of the numbers below is settled. That leaves no calculated state at a charge of −3, though one there may be stable. It may lie far lower, so any formation energy below may be far too high, and any charge beyond those that were calculated is a guess.", "Our DFT code then relaxed the perfect cell and seven of the defect's structures in HSE06, on the same lattice but without dispersion forces. The perfect cell's atoms hardly moved. The valence-band top and the gap of 1.58 eV are HSE06's by our DFT code for the crystal's own cell, whose atoms were relaxed likewise, but on a k-mesh and with its symmetry kept. That hardly changed the gap.", "At each structure's end our DFT code searched for a lower electronic state, with the net spin free. The atoms were held in that search, so it can miss a state that is lower only once they have moved. For the states that count it found none more than 0.03 eV lower.", "As the Fermi level rises through the gap, the defect's charge goes from +3 to +1, then 0, then −1. (+3/+1) lies 0.73 eV above the valence-band top and 0.86 eV below the conduction-band bottom. It takes more than one electron at once (negative U), and there the charge +2 lies 0.11 eV higher. (+1/0) lies 1.12 eV above the valence-band top and 0.46 eV below the conduction-band bottom. (0/−1) lies 1.51 eV above the valence-band top and 0.07 eV below the conduction-band bottom.", "Counting from the valence-band top, the study from r²SCAN+rVV10's energies, in the same gap, has (+3/+1) at 0.61 eV; (+1/0) at 1.05 eV; (0/−1) at 1.41 eV.", "At a charge of −1, it has 1 Se at 2.39 Å and 3 Cd at 2.57 to 2.69 Å, and one Se atom has moved 1.8 Å away from it. At a charge of 0, with one unpaired electron and 69% of the atoms' spin on one As and one Se, it has 1 Se at 2.39 Å and 2 Cd at 2.57 to 2.82 Å, and one Se atom has moved 1.3 Å away from it. At a charge of +1, it has 1 Cd at 2.46 Å and 3 Se at 2.63 Å, and one Cd atom has moved 1.3 Å away from it. At a charge of +3, it has 3 Se at 2.48 Å.", "The defect's own relaxation in HSE06 gained 0.02 eV at +3, 0.01 eV at +2, 0.01 eV at +1, 0.01 eV at 0 and 0.01 eV at −1.", "At a charge of +2 the defect can capture a hole from the valence-band top, which frees 0.83 eV. Its luminescence isn't settled, since in one parabola the forces would account for under half of the relaxation within the cell (as where a bond forms or breaks, or more rarely where one k-point sets the two states' unlike orientations apart in energy). The atoms then move, by 19.9 amu^½ Å in mass-weighted distance. Any error in HSE06's gap passes into these energies. This capture is at the level (+3/+2), 0.83 eV above the valence-band top and 0.75 eV below the conduction-band bottom. That isn't among the levels above, since the state at a charge of +2 misses being stable by 0.11 eV where it comes nearest. In that state, with one unpaired electron and 49% of the atoms' spin on one As, it has 2 Se at 2.38 to 2.49 Å and 1 Cd at 2.83 Å, and one Cd atom has moved 1.4 Å away from it.", "At a charge of +3 and −3 at least one starting structure didn't settle, or moved atoms too far out for this cell, and is left out. The search stops at a charge of +3, though the defect may have more electrons to lose. So a level may be missing where the Fermi level is low.", "These further numbers aren't settled. A state at a charge of −3 isn't counted, since a rearrangement reached the far half of the cell before the hybrid's own relaxation. If it is counted, then by HSE06's own states, at +3, +2, +1, 0, −1 and −3, the uncounted state at a charge of −3 misses being stable by 2.73 eV."], "on DD-RSH-CAM": ["The defect's levels aren't settled, since at a charge of −3 a rearrangement reached the far half of the cell. Started from the same rearrangement, the perfect supercell gains nothing that matters in PBEsol, so the rearrangement is the defect's own, and reaches too far for this cell. The study goes on without counting those runs of the defect, so none of the numbers below is settled. That leaves no calculated state at a charge of −3, though one there may be stable. It may lie far lower, so any formation energy below may be far too high, and any charge beyond those that were calculated is a guess.", "Our DFT code then relaxed the perfect cell and seven of the defect's structures in DD-RSH-CAM, on the same lattice but without dispersion forces. The perfect cell's atoms hardly moved. The valence-band top and the gap of 2.10 eV are DD-RSH-CAM's by our DFT code for the crystal's own cell, whose atoms were relaxed likewise, but on a k-mesh and with its symmetry kept. That hardly changed the gap. DD-RSH-CAM's share of exact exchange falls from 100% at short range to 16% at long range, which is the inverse of the crystal's electronic permittivity, and is half way between at 0.4 Å.", "At each structure's end our DFT code searched for a lower electronic state, with the net spin free. The atoms were held in that search, so it can miss a state that is lower only once they have moved. For the states that count it found none more than 0.03 eV lower.", "As the Fermi level rises through the gap, the defect's charge goes from +3 to +1, then 0, then −1. (+3/+1) lies 1.04 eV above the valence-band top and 1.06 eV below the conduction-band bottom. It takes more than one electron at once, but there the charge +2 lies 0.04 eV higher, so near that a negative U isn't shown. (+1/0) lies 1.33 eV above the valence-band top and 0.77 eV below the conduction-band bottom. (0/−1) lies 1.82 eV above the valence-band top and 0.29 eV below the conduction-band bottom.", "Counting from the valence-band top, the study from r²SCAN+rVV10's energies, in HSE06's gap of 1.6 eV, has (+3/+1) at 0.61 eV; (+1/0) at 1.05 eV; (0/−1) at 1.41 eV. That puts (+3/+1) 0.97 eV, (+1/0) 0.54 eV and (0/−1) 0.17 eV below HSE06's conduction-band bottom.", "At a charge of −1, it has 1 Se at 2.38 Å and 3 Cd at 2.57 to 2.70 Å, and one Se atom has moved 1.8 Å away from it. At a charge of 0, with one unpaired electron and 51% of the atoms' spin on one As, it has 1 Se at 2.38 Å and 2 Cd at 2.58 to 2.83 Å, and one Se atom has moved 1.3 Å away from it. At a charge of +1, it has 1 Cd at 2.47 Å and 3 Se at 2.62 Å, and one Cd atom has moved 1.3 Å away from it. At a charge of +3, it has 3 Se at 2.46 Å.", "The defect's own relaxation in DD-RSH-CAM gained 0.03 eV at +3, 0.02 eV at +2, 0.01 eV at +1, 0.02 eV at 0 and 0.01 eV at −1.", "At a charge of +2 the defect can capture a hole from the valence-band top, which frees 1.08 eV. Its luminescence isn't settled, since in one parabola the forces would account for under half of the relaxation within the cell (as where a bond forms or breaks, or more rarely where one k-point sets the two states' unlike orientations apart in energy). The atoms then move, by 19.9 amu^½ Å in mass-weighted distance. Any error in DD-RSH-CAM's gap passes into these energies. This capture is at the level (+3/+2), 1.08 eV above the valence-band top and 1.02 eV below the conduction-band bottom. That isn't among the levels above, since the state at a charge of +2 misses being stable by 0.04 eV where it comes nearest. In that state, with one unpaired electron and 49% of the atoms' spin on one As, it has 2 Se at 2.36 to 2.48 Å and 1 Cd at 2.84 Å, and one Cd atom has moved 1.4 Å away from it.", "At a charge of +3 and −3 at least one starting structure didn't settle, or moved atoms too far out for this cell, and is left out. The search stops at a charge of +3, though the defect may have more electrons to lose. So a level may be missing where the Fermi level is low.", "These further numbers aren't settled. A state at a charge of −3 isn't counted, since a rearrangement reached the far half of the cell before the hybrid's own relaxation. If it is counted, then by DD-RSH-CAM's own states, at +3, +2, +1, 0, −1 and −3, the uncounted state at a charge of −3 misses being stable by 2.27 eV."]}, "run_times": ["HSE06 single point, with a search for lower states, in our DFT code, 2 runs (48 to 49 atoms): 97 to 189 s each on 8 vCPUs (AMD EPYC).", "HSE06 relaxation, with a search for lower states, in our DFT code, 9 runs (48 to 49 atoms): 92 to 1,212 s each on 8 vCPUs (AMD EPYC, Intel Xeon).", "HSE06 band edges of the host in our DFT code (4 atoms): 6 s on 16 vCPUs (AMD EPYC).", "HSE06 relaxation of the host's own cell in our DFT code (4 atoms): 55 s on 8 vCPUs (Intel Xeon).", "DD-RSH-CAM single point, with a search for lower states, in our DFT code, 2 runs (48 to 49 atoms): 203 to 236 s each on 8 vCPUs (AMD EPYC, Intel Xeon).", "DD-RSH-CAM relaxation, with a search for lower states, in our DFT code, 9 runs (48 to 49 atoms): 107 to 927 s each on 8 vCPUs (AMD EPYC, Intel Xeon).", "DD-RSH-CAM band edges of the host in our DFT code (4 atoms): 9 s on 16 vCPUs (AMD EPYC).", "DD-RSH-CAM relaxation of the host's own cell in our DFT code (4 atoms): 51 s on 8 vCPUs (Intel Xeon)."]}